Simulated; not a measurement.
{"material": "amorphous Dy₀.₈Al₀.₂O₁.₅ on GaN", "family": "amorphous insulators on GaN and silicon carbide", "design": {"channel": "GaN", "host": "Dy", "guest": "Al", "share": 0.2, "nitrogen": 0}, "what": "one cell of amorphous Dy₀.₈Al₀.₂O₁.₅", "formula": "Al8Dy32O60", "method": "Quenched from the melt with the learned potential PET-MAD, which also gave the vibrations, and relaxed with its cell in r²SCAN (our DFT code). The gap with vibrations is from one snapshot, so its difference from the gap at rest is noisy. A gap is at Γ. It passes over one filled level for every 20 anions, and up to as many empty ones that are spread over fewer than ten atoms. The optical permittivity is from r²SCAN in VASP.", "check_against_measurements": {"summary": "Barriers for holes were compared with 18 photoemission values from three groups, mostly of simple oxides on GaN. A change of insulator within one group's values was 0.63 eV off, against 1.03 eV for predicting no change, but among the metal oxides alone it was hardly better than predicting no change. Barriers for electrons failed the same check (1.6 eV off, no better than no change), and oxynitrides, the interface's own dipole and the other properties are unchecked.", "properties": {"barrier for holes": {"bar": "missed, with an error in a change of 0.63 eV, where 0.5 was allowed and predicting no change gives 1.03", "least_change_taken_as_resolved": "0.65 eV"}}, "failed": {"barrier for electrons": "an error in a change of 1.63 eV, against a bar of 0.50 and 1.60 for predicting no change"}}, "known_limit": "Against 12 measured cases on GaN and SiC, ten of this method's conduction edges were within about 0.8 eV, as often high as low. MgO's was about 3 eV too low, and that of an oxide of Al and Ti 1.5 eV too high. So a change in the barrier for electrons between insulators was no better than predicting none. Where our DFT code holds a lanthanide's 4f shell in the core, it uses pslibrary's PAW files with an added f projector. That projector was set by agreement with VASP, so a repeat in VASP isn't wholly independent.", "caveats": ["The learned potential treated Dy as Y. DFT has Dy with its 4f shell in the core, so the edges leave out any 4f levels.", "By our own rule, a cell is partly crystallised if its cations' strongest Bragg peak is over half a perfect crystal's. Glassy ones have 0.15 to 0.4 of it, and some lie between.", "The hybrid's gaps of these glasses can miss those of real films by about 2 eV either way. Silica's is 9.9 eV against a measured 8.9 (Afanas'ev and Stesmans, 2000), and MgO's barriers on GaN are 2.3 eV for holes and 0.1 for electrons, against a measured 1.2 and 2.8 (Supardan and colleagues, 2019)."], "quench_ps": 14.1, "partly_crystallised": false, "density_g_cm3": 7.47, "optical_permittivity_zz": 3.666, "gap_ev": {"r2scan": 4.214, "hse06": 5.194, "dielectric_dependent_pbe0": 6.132, "dielectric_dependent_pbe0_with_vibrations": 5.944}, "cations": {"Al": {"anions_around": 4.125, "median_bond_angstrom": 1.777}, "Dy": {"anions_around": 6.375, "median_bond_angstrom": 2.3}}, "largest_force_left_ev_angstrom": 0.026, "structure_from_learned_potential": {"lattice_angstrom": [[11.352, 0.0, 0.0], [0.0, 11.352, 0.0], [0.0, 0.0, 11.352]], "sites_fractional": [["O", 0.1239, 0.8315, 0.7339], ["Dy", 0.7238, 0.4355, 0.656], ["Dy", 0.5096, 0.6308, 0.1498], ["Dy", 0.5976, 0.9266, 0.2125], ["O", 0.9025, 0.541, 0.6688], ["O", 0.4757, 0.8386, 0.5562], ["O", 0.3285, 0.4305, 0.8545], ["Dy", 0.1905, 0.6503, 0.6894], ["Al", 0.4033, 0.7975, 0.9052], ["Dy", 0.9825, 0.453, 0.8235], ["O", 0.0252, 0.2648, 0.8302], ["O", 0.2182, 0.9233, 0.5004], ["Dy", 0.2511, 0.805, 0.142], ["Dy", 0.1629, 0.9762, 0.8893], ["O", 0.5445, 0.3027, 0.2495], ["O", 0.4794, 0.1529, 0.6011], ["O", 0.0988, 0.0467, 0.6921], ["O", 0.3543, 0.5838, 0.5875], ["Dy", 0.2563, 0.547, 0.9917], ["O", 0.4421, 0.8193, 0.2174], ["Dy", 0.9471, 0.9682, 0.102], ["Al", 0.7603, 0.7312, 0.1661], ["O", 0.3039, 0.2444, 0.2526], ["O", 0.8512, 0.3424, 0.1615], ["O", 0.5393, 0.0695, 0.098], ["Dy", 0.5069, 0.3618, 0.8978], ["O", 0.7026, 0.0284, 0.9038], ["Dy", 0.5366, 0.2655, 0.4428], ["O", 0.3229, 0.9873, 0.7373], ["Dy", 0.4953, 0.692, 0.6686], ["O", 0.5457, 0.7996, 0.8369], ["O", 0.3561, 0.3705, 0.453], ["Dy", 0.6838, 0.5724, 0.39], ["O", 0.9517, 0.0201, 0.9094], ["O", 0.6708, 0.62, 0.5917], ["O", 0.1146, 0.5956, 0.8573], ["O", 0.1293, 0.624, 0.5065], ["Dy", 0.7109, 0.2144, 0.194], ["O", 0.1614, 0.2122, 0.4621], ["O", 0.1321, 0.4289, 0.3373], ["O", 0.8926, 0.6096, 0.4202], ["Dy", 0.2123, 0.2746, 0.9169], ["Dy", 0.9284, 0.9525, 0.6911], ["O", 0.9012, 0.3177, 0.5659], ["Dy", 0.1229, 0.0396, 0.3871], ["O", 0.6379, 0.779, 0.0808], ["Al", 0.3937, 0.1244, 0.7284], ["O", 0.2747, 0.2266, 0.7298], ["O", 0.1164, 0.6376, 0.1153], ["Al", 0.2047, 0.9385, 0.6509], ["O", 0.2414, 0.7327, 0.3252], ["O", 0.6719, 0.2457, 0.9994], ["Dy", 0.8385, 0.7116, 0.6062], ["O", 0.7933, 0.3803, 0.8386], ["O", 0.3729, 0.6955, 0.0247], ["O", 0.7546, 0.902, 0.5779], ["O", 0.5265, 0.0017, 0.3761], ["O", 0.1274, 0.4014, 0.0258], ["O", 0.5688, 0.5009, 0.0077], ["Dy", 0.3164, 0.5643, 0.3896], ["O", 0.6655, 0.3994, 0.4719], ["O", 0.3395, 0.7146, 0.7906], ["O", 0.8276, 0.1262, 0.6887], ["O", 0.7401, 0.8023, 0.3027], ["O", 0.3608, 0.4917, 0.1824], ["Dy", 0.3411, 0.091, 0.1196], ["Dy", 0.05, 0.74, 0.3838], ["Dy", 0.0846, 0.2289, 0.6428], ["Dy", 0.5878, 0.9935, 0.5577], ["O", 0.0975, 0.8646, 0.0308], ["Al", 0.4063, 0.3428, 0.1808], ["Dy", 0.3452, 0.4008, 0.655], ["O", 0.8621, 0.7986, 0.0698], ["Al", 0.8371, 0.1796, 0.5406], ["O", 0.7115, 0.1441, 0.4547], ["Dy", 0.7142, 0.8414, 0.9096], ["O", 0.8624, 0.7866, 0.7937], ["O", 0.4856, 0.156, 0.8518], ["Al", 0.5884, 0.1141, 0.959], ["Dy", 0.3758, 0.8695, 0.3921], ["O", 0.3345, 0.9184, 0.9812], ["Dy", 0.7515, 0.4499, 0.0304], ["O", 0.1348, 0.426, 0.6571], ["O", 0.5363, 0.4129, 0.7119], ["O", 0.7246, 0.583, 0.1908], ["O", 0.7869, 0.0382, 0.2064], ["O", 0.3868, 0.2799, 0.0394], ["O", 0.9494, 0.0861, 0.4854], ["Dy", 0.8358, 0.9513, 0.3967], ["O", 0.0019, 0.9198, 0.2866], ["O", 0.9137, 0.543, 0.9965], ["O", 0.9636, 0.8381, 0.5203], ["Dy", 0.842, 0.1808, 0.8673], ["Dy", 0.0089, 0.4736, 0.5048], ["Al", 0.233, 0.3112, 0.372], ["O", 0.2565, 0.9814, 0.2547], ["Dy", 0.0012, 0.7136, 0.9563], ["O", 0.1859, 0.1162, 0.0131], ["O", 0.5029, 0.6109, 0.3493], ["Dy", 0.023, 0.4662, 0.1594]]}, "structure_after_r2scan": {"lattice_angstrom": [[11.14, 0.069, 0.051], [0.069, 11.728, 0.181], [0.051, 0.181, 10.852]], "sites_fractional": [["O", 0.1032, 0.8431, 0.7655], ["Dy", 0.7282, 0.4405, 0.653], ["Dy", 0.5072, 0.6378, 0.131], ["Dy", 0.6095, 0.9251, 0.1944], ["O", 0.9032, 0.544, 0.6541], ["O", 0.4909, 0.8317, 0.5616], ["O", 0.3291, 0.4352, 0.8586], ["Dy", 0.171, 0.681, 0.6592], ["Al", 0.3915, 0.8319, 0.8867], ["Dy", 0.9901, 0.4537, 0.8269], ["O", 0.0242, 0.2614, 0.84], ["O", 0.2302, 0.8668, 0.526], ["Dy", 0.2539, 0.8127, 0.1353], ["Dy", 0.1598, 0.0024, 0.8946], ["O", 0.5471, 0.3152, 0.2631], ["O", 0.4732, 0.1441, 0.5928], ["O", 0.1233, 0.0331, 0.6625], ["O", 0.3422, 0.5909, 0.5944], ["Dy", 0.2502, 0.5517, 0.9945], ["O", 0.4497, 0.8187, 0.1985], ["Dy", 0.9449, 0.9705, 0.103], ["Al", 0.7683, 0.7202, 0.1581], ["O", 0.3095, 0.2459, 0.2549], ["O", 0.8474, 0.346, 0.1709], ["O", 0.5343, 0.0852, 0.1245], ["Dy", 0.5085, 0.3572, 0.8885], ["O", 0.7073, 0.0274, 0.9499], ["Dy", 0.5387, 0.2929, 0.4737], ["O", 0.3382, 0.9924, 0.7571], ["Dy", 0.4892, 0.691, 0.6756], ["O", 0.5405, 0.8112, 0.8299], ["O", 0.3461, 0.3704, 0.4586], ["Dy", 0.6791, 0.5863, 0.3833], ["O", 0.9543, 0.0252, 0.8961], ["O", 0.6664, 0.6201, 0.5983], ["O", 0.1194, 0.602, 0.8371], ["O", 0.1246, 0.6069, 0.4844], ["Dy", 0.7135, 0.2169, 0.227], ["O", 0.1592, 0.1924, 0.459], ["O", 0.1307, 0.4154, 0.3319], ["O", 0.9206, 0.5775, 0.3378], ["Dy", 0.2096, 0.2809, 0.938], ["Dy", 0.9379, 0.9567, 0.6942], ["O", 0.9053, 0.3047, 0.5642], ["Dy", 0.129, 0.0089, 0.4291], ["O", 0.6442, 0.7731, 0.0703], ["Al", 0.3982, 0.1298, 0.7347], ["O", 0.2741, 0.2262, 0.7469], ["O", 0.1118, 0.6464, 0.1176], ["Al", 0.2347, 0.9087, 0.6783], ["O", 0.2463, 0.725, 0.3158], ["O", 0.6728, 0.2518, 0.008], ["Dy", 0.8296, 0.7192, 0.6231], ["O", 0.7972, 0.3816, 0.8381], ["O", 0.3606, 0.7092, 0.996], ["O", 0.7588, 0.9038, 0.5913], ["O", 0.5574, 0.9657, 0.3748], ["O", 0.1118, 0.4172, 0.0158], ["O", 0.5647, 0.506, 0.9831], ["Dy", 0.3049, 0.5552, 0.3793], ["O", 0.6853, 0.4166, 0.463], ["O", 0.3187, 0.777, 0.7525], ["O", 0.8154, 0.1237, 0.6964], ["O", 0.7525, 0.7806, 0.3053], ["O", 0.3612, 0.4907, 0.1746], ["Dy", 0.3362, 0.0913, 0.1438], ["Dy", 0.0461, 0.724, 0.3486], ["Dy", 0.0856, 0.2207, 0.6467], ["Dy", 0.5848, 0.9902, 0.5623], ["O", 0.0987, 0.8748, 0.0284], ["Al", 0.4114, 0.344, 0.1825], ["Dy", 0.3216, 0.4114, 0.66], ["O", 0.8686, 0.8043, 0.0693], ["Al", 0.833, 0.1747, 0.5411], ["O", 0.7046, 0.1663, 0.4477], ["Dy", 0.7114, 0.8525, 0.9036], ["O", 0.8637, 0.7863, 0.7991], ["O", 0.5014, 0.1578, 0.8526], ["Al", 0.5909, 0.1246, 0.9798], ["Dy", 0.3913, 0.8405, 0.3898], ["O", 0.3344, 0.9374, 0.9904], ["Dy", 0.7462, 0.4487, 0.0299], ["O", 0.1237, 0.4085, 0.65], ["O", 0.5317, 0.3825, 0.6801], ["O", 0.7082, 0.5822, 0.1795], ["O", 0.7894, 0.0364, 0.2185], ["O", 0.3923, 0.2801, 0.0381], ["O", 0.9384, 0.0667, 0.4971], ["Dy", 0.8355, 0.9355, 0.3965], ["O", 0.0104, 0.9166, 0.291], ["O", 0.9044, 0.5547, 0.9909], ["O", 0.9657, 0.809, 0.5146], ["Dy", 0.8402, 0.1865, 0.8743], ["Dy", 0.001, 0.4638, 0.4896], ["Al", 0.2284, 0.3003, 0.3756], ["O", 0.2691, 0.9723, 0.2838], ["Dy", 0.0097, 0.7275, 0.9422], ["O", 0.1716, 0.1234, 0.0383], ["O", 0.493, 0.6211, 0.3462], ["Dy", 0.002, 0.4782, 0.1704]]}, "run_times": ["r²SCAN and HSE06 on the channel's crystal in our DFT code (4 atoms): 11 s on 16 vCPUs (Intel Xeon).", "melt, quench and vibrations of the glass with PET-MAD, 6 runs (100 atoms): 2,158 to 2,478 s each on 4 vCPUs (AMD EPYC).", "r²SCAN relaxation of the glass in our DFT code, 6 runs (100 atoms): 211 to 619 s each on 16 vCPUs (AMD EPYC).", "levels of the glass in our DFT code, once with HSE06 and twice with dielectric-dependent PBE0, 6 runs (100 atoms): 226 to 355 s each on 16 vCPUs (AMD EPYC, Intel Xeon).", "melt and quench of the insulator on the channel with PET-MAD, 10 runs (287 atoms): 733 to 1,609 s each on 16 vCPUs (AMD EPYC, Intel Xeon).", "r²SCAN relaxation of the stack in our DFT code, 10 runs (377 atoms): 298 to 731 s each on 16 vCPUs (AMD EPYC, Intel Xeon)."]}